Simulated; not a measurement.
{"material": "amorphous SiO₂/largely crystalline HfO₂ with an oxide layer of 50% In and 50% Nb", "family": "dipole layers between amorphous silica and largely crystalline hafnia", "design": {"dopant": "Nb", "codopant": "In", "share": 50}, "added_cations_1e14_per_cm2": {"In": 3.63, "Nb": 3.63}, "method": "Learned potentials made this structure. NEP89 quenched the two films, and PET-MAD relaxed them, and then, with every mass set to 25 u, melted the middle of the stack at 5000 K, held it at 3200 K for 4.5 ps, cooled it to 1400 K in 9 ps and then to 100 K, and relaxed it. r²SCAN at 500 eV (PAW, Γ point, dipole correction) then relaxed it for up to 12 steps, towards 0.12 eV/Å. Atoms tagged 0 stayed where the potentials put them, and those tagged 2 moved as one body. The undoped stacks' and crystalline oxides' values were calculated beforehand in the DFT code, with the same PAW files. A threshold shift is the vacuum step of a blank, which is the same stack with a layer of HfO₂, less this stack's.", "check_against_measurements": "This method missed its check: for six elements, differences between mean shifts were 0.32 V off, where 0.25 was allowed and predicting no change gives 0.44. That supports a large change's direction, and not its size. The other quantities are unchecked. No measured shift was compared for In. No measured shift was compared for Nb.", "limits": "There is no silicon channel, gate metal or fixed charge, and the layer was put at the interface by hand. The potentials have no explicit long-range electrostatics. PET-MAD's energies favour large dipoles more than r²SCAN's do, so it probably exaggerates differences between layers. The slab's free faces can set its gap. The melt's height is fixed by an assumed volume for each oxide, which the added thickness mostly repeats.", "note": "This is one small glass. Its step scatters from glass to glass by 0.6 to 1.2 V, depending on the layer, so only the mean of many is a prediction. A state's shares are as the DFT code divides it among the atoms, and another division would give other shares.", "zero_of_the_shifts": "The blank only adds HfO₂ to HfO₂, which should shift nothing, yet its vacuum step lies 0.26 ± 0.05 V from that of the stack with no layer, for an unknown cause. So the zero of these shifts is unsure by about that much, and those from the blank were mostly more negative than the measured ones. This layer's mean shift is negative from the blank and positive from the stack with no layer, so the calculation doesn't show which way it moves a threshold.", "threshold_shift_of_all_cells_V": {"mean": -0.036, "standard_error": 0.068, "cells": 126, "mean_from_the_stack_with_no_layer": 0.229}, "r2SCAN": {"vacuum_step_hafnia_less_silica_eV": -2.121, "slab_gap_eV": 3.235, "highest_filled_state_shares": {"O": 0.95, "Si": 0.03, "Hf": 0.0, "In": 0.01, "Nb": 0.01}, "lowest_empty_state_shares": {"O": 0.35, "Si": 0.01, "Hf": 0.04, "In": 0.06, "Nb": 0.56}, "threshold_shift_V": 0.845, "largest_force_left_eV_per_angstrom": 0.084, "dopants": {"In": {"effective_coordination_number": 4.34, "oxygen_bond_angstrom": 2.098, "share_of_its_oxygens_on_Si": 0.35, "share_of_its_oxygens_on_Hf": 0.47}, "Nb": {"effective_coordination_number": 4.31, "oxygen_bond_angstrom": 1.893, "share_of_its_oxygens_on_Si": 0.22, "share_of_its_oxygens_on_Hf": 0.5}}, "Si_O_Si_bridges": 43, "oxygens_on_one_Si": 10, "O_O_bonds": 0}, "structure_from_the_learned_potentials": {"cell_angstrom": [10.5, 10.5, 29.0], "elements": "O O O O O O Si O Si Si Si O O O O O Si Si Si O O O O O O Si Si Si O O O Si O O O O Si O O O O Si O O O O Si Si O O Si Si O O Si O O O O O Si Si Si Si O O O Si O O O Si O O Hf O O Hf Hf Hf O O O Hf O O O O Hf O O O Hf O O Hf O O O O Hf O Hf O O Hf O O O O O O Hf Hf Hf O Hf Hf O O O Hf Hf O Hf O O O Hf O Hf O O O O O O O O Hf Hf O O Hf In O O Nb O Nb O O O O O O O In O O O In Nb O Nb O O In", "tags": "010001100100101110101101100111011110100001101111011100001100000110101010222211121121122122122121222111221222211122111111122211121211212121222211111111111111111111111111", "positions_angstrom": [[2.609, 7.785, 8.192], [6.539, 6.686, 11.771], [5.663, 5.964, 8.408], [4.306, 8.141, 6.243], [8.296, 1.01, 6.08], [8.388, 8.83, 11.517], [6.637, 2.375, 13.671], [8.242, 5.737, 7.403], [5.286, 4.387, 8.342], [10.073, 4.981, 11.648], [10.488, 8.053, 6.357], [6.395, 3.799, 7.333], [5.531, 2.646, 14.883], [2.153, 3.563, 5.623], [5.211, 4.017, 9.938], [1.443, 9.852, 9.003], [2.155, 5.889, 10.874], [8.825, 5.439, 5.917], [1.312, 8.229, 8.983], [3.838, 4.085, 7.68], [6.264, 9.778, 10.224], [4.754, 7.719, 10.188], [0.274, 1.742, 5.913], [8.018, 0.939, 10.461], [9.16, 0.549, 12.914], [6.728, 1.001, 6.41], [0.624, 3.317, 6.158], [4.938, 7.016, 11.632], [7.866, 7.058, 9.581], [10.316, 10.473, 10.713], [6.477, 1.127, 8.038], [6.606, 0.761, 9.662], [1.098, 5.462, 12.024], [7.744, 8.538, 14.35], [6.244, 3.165, 12.309], [6.797, 8.0, 7.427], [0.857, 3.669, 9.31], [1.538, 8.068, 5.839], [9.853, 0.628, 8.108], [2.889, 5.972, 6.168], [6.051, 10.086, 5.986], [4.744, 9.297, 9.894], [1.068, 2.056, 9.595], [4.785, 4.361, 5.263], [3.688, 2.835, 11.988], [2.083, 4.686, 9.746], [2.913, 2.161, 13.265], [0.425, 0.571, 9.348], [9.567, 6.902, 5.619], [10.1, 4.288, 10.147], [8.876, 10.402, 11.434], [7.959, 7.273, 11.171], [9.976, 4.324, 5.588], [4.895, 9.647, 8.308], [7.15, 6.618, 8.221], [6.222, 2.207, 5.426], [3.475, 4.988, 16.564], [1.504, 7.341, 10.348], [7.487, 4.775, 5.154], [0.604, 3.731, 7.712], [3.409, 4.463, 6.146], [5.507, 8.925, 6.989], [6.265, 3.812, 5.712], [5.1, 2.941, 11.157], [3.575, 9.937, 10.806], [0.049, 7.833, 8.009], [8.064, 2.635, 14.302], [2.859, 7.511, 6.608], [9.108, 6.277, 11.716], [9.984, 9.557, 6.008], [6.427, 0.735, 13.621], [9.77, 0.587, 6.501], [8.73, 3.714, 21.832], [1.737, 8.965, 21.839], [6.98, 10.379, 22.317], [3.48, 1.319, 23.846], [0.011, 4.851, 20.161], [5.152, 8.604, 19.761], [1.638, 3.449, 19.619], [5.232, 2.466, 23.42], [8.995, 7.386, 18.584], [1.356, 1.884, 13.062], [3.486, 9.01, 23.797], [8.616, 8.999, 19.724], [3.688, 0.734, 13.648], [1.733, 6.243, 22.029], [6.983, 6.57, 23.841], [10.443, 9.745, 20.238], [6.982, 5.129, 22.316], [1.733, 3.716, 21.835], [1.535, 4.762, 18.033], [5.235, 3.712, 21.833], [3.482, 10.378, 22.32], [6.964, 4.886, 20.186], [8.732, 8.963, 21.835], [10.068, 2.394, 13.913], [10.484, 6.57, 23.843], [5.231, 0.992, 22.031], [6.982, 1.32, 23.842], [6.97, 7.679, 19.963], [10.35, 6.017, 18.034], [3.739, 0.82, 16.378], [8.731, 2.467, 23.417], [3.484, 3.761, 23.791], [5.188, 2.108, 18.174], [1.734, 7.714, 23.421], [1.733, 0.993, 22.031], [10.482, 1.321, 23.844], [3.484, 6.568, 23.842], [7.231, 2.364, 19.543], [1.236, 7.232, 18.866], [2.998, 3.08, 14.652], [10.482, 10.38, 22.32], [3.483, 5.129, 22.315], [7.061, 6.264, 18.493], [6.923, 10.178, 20.168], [3.522, 0.885, 18.465], [3.18, 6.345, 18.373], [9.818, 1.126, 15.623], [5.012, 9.1, 15.254], [5.147, 9.993, 18.295], [5.233, 7.715, 23.417], [1.732, 2.466, 23.419], [10.482, 9.011, 23.795], [5.289, 3.57, 19.585], [3.503, 10.148, 20.21], [2.032, 2.334, 17.585], [8.732, 0.99, 22.029], [1.776, 8.952, 19.774], [5.231, 8.964, 21.832], [6.766, 0.754, 18.359], [5.927, 5.853, 14.595], [5.233, 6.241, 22.027], [10.397, 2.374, 19.201], [6.98, 9.012, 23.792], [1.751, 10.375, 18.359], [6.982, 3.763, 23.793], [3.555, 4.869, 19.887], [10.479, 3.762, 23.79], [10.482, 5.13, 22.317], [8.733, 7.715, 23.42], [8.733, 6.242, 22.029], [5.107, 6.986, 18.431], [8.81, 3.582, 19.724], [3.211, 9.368, 12.725], [1.865, 8.532, 14.003], [6.984, 7.246, 16.661], [6.29, 7.636, 15.007], [4.716, 7.952, 12.94], [2.087, 3.636, 16.227], [2.876, 7.735, 16.829], [0.464, 3.614, 15.415], [9.681, 3.859, 12.693], [8.691, 4.807, 18.121], [6.738, 0.524, 16.281], [5.416, 1.598, 10.356], [0.329, 9.257, 16.436], [5.37, 4.399, 15.91], [3.372, 7.651, 19.985], [5.906, 4.591, 17.895], [8.648, 10.424, 18.24], [0.011, 0.644, 17.511], [1.398, 8.004, 15.74], [0.37, 6.443, 16.153], [5.07, 0.463, 15.235], [3.347, 2.365, 19.866], [3.656, 5.964, 11.535], [8.256, 0.02, 14.763]]}, "structure_after_r2SCAN": {"cell_angstrom": [10.5, 10.5, 29.0], "elements": "O O O O O O Si O Si Si Si O O O O O Si Si Si O O O O O O Si Si Si O O O Si O O O O Si O O O O Si O O O O Si Si O O Si Si O O Si O O O O O Si Si Si Si O O O Si O O O Si O O Hf O O Hf Hf Hf O O O Hf O O O O Hf O O O Hf O O Hf O O O O Hf O Hf O O Hf O O O O O O Hf Hf Hf O Hf Hf O O O Hf Hf O Hf O O O Hf O Hf O O O O O O O O Hf Hf O O Hf In O O Nb O Nb O O O O O O O In O O O In Nb O Nb O O In", "tags": "010001100100101110101101100111011110100001101111011100001100000110101010222211121121122122122121222111221222211122111111122211121211212121222211111111111111111111111111", "positions_angstrom": [[2.609, 7.785, 8.192], [6.47, 6.785, 11.811], [5.663, 5.964, 8.408], [4.306, 8.141, 6.243], [8.296, 1.01, 6.08], [8.314, 8.875, 11.476], [6.327, 2.388, 13.6], [8.242, 5.737, 7.403], [5.286, 4.387, 8.342], [9.974, 5.02, 11.582], [10.488, 8.053, 6.357], [6.395, 3.799, 7.333], [5.178, 2.634, 14.769], [2.153, 3.563, 5.623], [5.135, 4.042, 9.92], [1.388, 9.843, 9.056], [2.092, 5.859, 10.867], [8.825, 5.439, 5.917], [1.306, 8.225, 8.983], [3.838, 4.085, 7.68], [6.166, 9.811, 10.286], [4.713, 7.693, 10.133], [0.274, 1.742, 5.913], [7.909, 0.992, 10.427], [8.92, 0.579, 12.879], [6.728, 1.001, 6.41], [0.624, 3.317, 6.158], [4.853, 7.002, 11.577], [7.821, 7.056, 9.596], [10.223, 10.532, 10.73], [6.477, 1.127, 8.038], [6.494, 0.778, 9.651], [1.017, 5.42, 12.002], [7.403, 8.525, 14.182], [5.94, 3.176, 12.249], [6.797, 8.0, 7.427], [0.813, 3.674, 9.302], [1.538, 8.068, 5.839], [9.853, 0.628, 8.108], [2.889, 5.972, 6.168], [6.051, 10.086, 5.986], [4.688, 9.278, 9.872], [1.019, 2.069, 9.622], [4.785, 4.361, 5.263], [3.399, 2.83, 11.794], [2.046, 4.675, 9.736], [2.584, 2.179, 13.06], [0.384, 0.582, 9.367], [9.567, 6.902, 5.619], [10.044, 4.348, 10.078], [8.756, 10.446, 11.385], [7.902, 7.322, 11.173], [9.976, 4.324, 5.588], [4.895, 9.647, 8.308], [7.15, 6.618, 8.221], [6.222, 2.207, 5.426], [2.993, 5.115, 16.262], [1.489, 7.338, 10.358], [7.487, 4.775, 5.154], [0.604, 3.731, 7.712], [3.409, 4.463, 6.146], [5.507, 8.925, 6.989], [6.265, 3.812, 5.712], [4.868, 2.926, 11.062], [3.46, 9.897, 10.697], [0.049, 7.833, 8.009], [7.736, 2.764, 14.183], [2.859, 7.511, 6.608], [9.085, 6.367, 11.704], [9.984, 9.557, 6.008], [6.149, 0.75, 13.514], [9.77, 0.587, 6.501], [8.186, 3.682, 21.523], [1.194, 8.933, 21.53], [6.437, 10.347, 22.009], [2.937, 1.287, 23.538], [-0.52, 4.83, 19.86], [4.613, 8.583, 19.456], [1.165, 3.475, 19.316], [4.688, 2.434, 23.111], [8.442, 7.371, 18.234], [1.022, 1.931, 12.9], [2.942, 8.978, 23.489], [8.088, 8.957, 19.419], [3.362, 0.748, 13.424], [1.19, 6.211, 21.721], [6.44, 6.538, 23.533], [9.909, 9.743, 19.929], [6.438, 5.097, 22.007], [1.189, 3.683, 21.526], [1.029, 4.803, 17.719], [4.692, 3.68, 21.524], [2.938, 10.346, 22.012], [6.437, 4.878, 19.884], [8.188, 8.931, 21.527], [9.705, 2.424, 13.763], [9.94, 6.537, 23.535], [4.687, 0.96, 21.723], [6.439, 1.288, 23.533], [6.434, 7.665, 19.645], [9.811, 6.021, 17.664], [3.273, 0.824, 16.102], [8.188, 2.434, 23.108], [2.94, 3.729, 23.483], [4.681, 2.087, 17.924], [1.191, 7.682, 23.113], [1.189, 0.961, 21.722], [9.938, 1.289, 23.536], [2.94, 6.536, 23.534], [6.724, 2.368, 19.273], [0.64, 7.228, 18.594], [2.68, 3.135, 14.429], [9.939, 10.348, 22.011], [2.939, 5.097, 22.007], [6.518, 6.252, 18.169], [6.398, 10.142, 19.887], [3.015, 0.881, 18.186], [2.623, 6.373, 18.07], [9.383, 1.258, 15.503], [4.63, 9.097, 15.048], [4.64, 9.984, 18.011], [4.69, 7.683, 23.109], [1.189, 2.434, 23.111], [9.938, 8.979, 23.486], [4.772, 3.564, 19.287], [2.968, 10.125, 19.907], [1.621, 2.402, 17.36], [8.189, 0.958, 21.721], [1.233, 8.939, 19.464], [4.687, 8.931, 21.524], [6.26, 0.748, 18.126], [5.414, 5.85, 14.194], [4.69, 6.209, 21.718], [9.882, 2.382, 18.886], [6.436, 8.98, 23.483], [1.239, 10.368, 18.043], [6.439, 3.731, 23.485], [2.982, 4.855, 19.586], [9.936, 3.73, 23.482], [9.938, 5.098, 22.008], [8.189, 7.683, 23.112], [8.19, 6.21, 21.721], [4.559, 6.975, 18.143], [8.296, 3.6, 19.41], [2.89, 9.339, 12.537], [1.48, 8.541, 13.738], [6.394, 7.118, 16.317], [5.86, 7.634, 14.62], [4.51, 8.008, 12.815], [1.7, 3.682, 15.968], [2.262, 7.859, 16.631], [0.08, 3.705, 15.201], [9.416, 3.908, 12.548], [8.165, 4.796, 17.797], [6.34, 0.515, 16.091], [5.242, 1.598, 10.256], [-0.308, 9.331, 16.033], [4.885, 4.492, 15.58], [2.819, 7.642, 19.688], [5.366, 4.568, 17.6], [8.137, 10.4, 17.985], [-0.5, 0.707, 17.35], [0.852, 8.09, 15.449], [-0.168, 6.521, 15.815], [4.678, 0.462, 15.039], [2.834, 2.341, 19.622], [3.596, 5.935, 11.514], [7.95, -0.04, 14.687]]}, "run_times": ["melt and quench of 2 cells with the learned potential PET-MAD, 64 runs (168 atoms): 4,223 to 6,777 s each on 4 vCPUs (AMD EPYC).", "r²SCAN relaxation, 127 runs (168 atoms): 143 to 1,041 s each on 16 vCPUs (AMD EPYC, Intel Xeon).", "HSE06 single point, 4 runs (168 atoms): 606 to 761 s each on 16 vCPUs (AMD EPYC, Intel Xeon)."]}